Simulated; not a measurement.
{"formula": "BPO4", "space_group": "P3_121", "property": "Pockels effect", "method": {"name": "r²SCAN perturbation theory for χ⁽²⁾, the Raman tensors, the Born charges and the vibrations at Γ, in a clamped cell at 0 K and at low optical frequency", "program": "The DFT code, with our own scripts for combining those by Veithen, Gonze and Ghosez's formula", "known_error": "In our tests on ten bulk crystals with gaps over 1.5 eV in r²SCAN, a main entry was typically 16% from the measured one and 0.6 to 1.3 times it, but three or four times off against films of AlN and GaN, and other entries were rougher."}, "notes": ["r is in Voigt's notation, with x along a and z along c. Symmetry gives the entries that aren't listed, and all change sign in the inverted crystal.", "Each largest value is over all polarisations of the light and directions of the field. The field's sense, which isn't given, is the one that makes r positive, and its parts' signs follow that.", "A field E changes the refractive index n by −n³rE/2.", "The remaining notes are on the crystal's structure and ground state.", "A real form can lie above another if it is made at high pressure or temperature. DFT can also misrank two forms, as r²SCAN puts rutile above anatase, and hcp Co above bcc.", "The gap in r²SCAN is typically 20 to 30% too narrow, by our tests."], "caution": "The crystal's structure or ground state is in some doubt; see the notes after the results.", "structure": {"cell": {"a": 4.477, "c": 9.943}, "sites": [["B", "3a", 0.4661, 0, "1/3"], ["P", "3b", 0.4654, 0, "5/6"], ["O", "6c", 0.1232, 0.7183, 0.7764], ["O", "6c", 0.1358, 0.7293, 0.2812]], "relaxed_in": "r²SCAN", "starting_structure": "a measured one from the Crystallography Open Database"}, "values": {"largest_r_pm_per_V": 0.47, "largest_n3r_pm_per_V": 2.07, "largest_n3r_over_the_permittivity_along_the_field_pm_per_V": 0.38, "of_the_largest_r": {"light_polarised": "at θ = 80° from z and φ = 30° from x", "field": "along b", "electrons_part_pm_per_V": 0.38, "ions_part_pm_per_V": 0.09, "clamped_permittivity_along_the_field": 5.52, "vibrations_that_give_most": [{"frequency_cm-1": 555, "part_pm_per_V": 0.09, "kinetic_energy": "68% on O, 21% on P and 11% on B"}, {"frequency_cm-1": 476, "part_pm_per_V": 0.07, "kinetic_energy": "76% on O and 23% on P"}, {"frequency_cm-1": 1067, "part_pm_per_V": -0.05, "kinetic_energy": "66% on O and 34% on P"}]}, "r_pm_per_V": {"r11": -0.46, "r41": -0.08}, "electrons_parts_pm_per_V": {"r11": -0.4, "r41": 0.0}, "ions_parts_pm_per_V": {"r11": -0.06, "r41": -0.08}, "refractive_indices_for_light_polarised": {"across c": 1.635, "along c": 1.65}}, "measured": ["Measured: refractive index 1.639 (quartz type, single crystal, at 589 nm, in the basal plane).", "Measured: refractive index 1.648 (quartz type, single crystal, at 589 nm, along c).", "Measured: refractive index 1.636 (quartz type, single crystal, at 589 nm, in the basal plane).", "Measured: refractive index 1.647 (quartz type, single crystal, at 589 nm, along c)."], "ground_state": {"method": "r²SCAN", "program": "dft", "energy_above_hull_meV_per_atom": 27, "magnetic_order": "none"}, "notes_on_the_results": {"notes": ["The electrons' response keeps r²SCAN's own gap, which is about 8.1 eV on its k-mesh, though a mesh can miss the band edges. The cell is clamped, as above its acoustic resonances, so the part that a piezoelectric strain adds is left out.", "The product n³r is largest for about the same light and field as r.", "The ratio of n³r to the clamped permittivity along the field is largest for about the same light and field as r.", "The remaining notes are on the crystal's structure and ground state.", "The crystal lies 27 meV per atom above another structure of this formula, a measured one (COD 1010299) in space group I-4."]}, "run_times": {"this_property": ["r²SCAN DFPT Raman tensors and χ⁽²⁾ with their ground state (18 atoms, 32 k-points, further k-points of its own for the field's response): 22 s on 16 vCPUs (AMD EPYC).", "r²SCAN DFPT Γ-point phonons, permittivity and Born charges with their ground state (18 atoms, 75 k-points, further k-points of its own for the field's response): 26 s on 16 vCPUs (AMD EPYC).", "Together these used 13 vCPU-minutes."]}}